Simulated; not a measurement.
{"formula": "PtHg4", "space_group": "Im-3m", "property": "orbital make-up of the electronic states", "method": {"name": "r²SCAN, with Löwdin's projections of the states", "program": "our DFT code", "known_error": "In our tests on 61 crystals, our DFT code and VASP agreed within 0.05 eV on a centre and 1 point on a share nine times in ten, but another choice of orbitals often changes a share by 10 to 60% of itself, and typically moves a centre by 0.1 eV, or by 0.3 for an early metal's d and 0.7 for a metal's p."}, "notes": ["Our DFT code projects the states on free atoms' orbitals, made orthogonal by Löwdin's method, and our own script averages over energy, so counts and shares are approximate.", "A shell's centre is the mean energy of the middle 80% of its filled states, over all its element's atoms, and its marks are the means around their 10% and 90% points. Its count includes its share of the bonds, so a formally empty shell has one too.", "Energies are from the Fermi level, and states are counted down to −12 eV, or −17 for Hg 5d. A shell may have gaps between its marks, so its centre is a mean and needn't be a level. Weight in a distant band can pull a mark far out, and the centre too.", "Densities of states are of both spins, and are converged to about 5%, except beside narrow peaks and in dips. Those at the Fermi level are averaged over about 0.1 eV, so beside a steep edge they take in its tail.", "These states are calculated without spin–orbit coupling, which would split Hg 5d and Pt 5d."], "caution": "Some of these results are doubtful; see the notes after them.", "structure": {"cell": {"a": 6.284}, "sites": [["Pt", "2a", 0, 0, 0], ["Hg", "8c", 0.25, 0.25, 0.25]], "relaxed_in": "r²SCAN", "starting_structure": "a measured one from the Crystallography Open Database"}, "values": {"filled_shells": {"Pt 5d": {"electrons_per_atom": 9.3, "centre_eV": -3.25, "lower_mark_eV": -6.3, "upper_mark_eV": -2.3}, "Hg 5d": {"electrons_per_atom": 10.0, "centre_eV": -7.41, "lower_mark_eV": -8.2, "upper_mark_eV": -6.4}}, "states_at_the_fermi_level_per_eV_per_atom": 0.21, "mean_states_per_eV_per_atom_in_ranges_from_the_fermi_level": {"−1.5 to 0 eV": 0.26, "−0.3 to 0 eV": 0.23, "0 to 0.3 eV": 0.14, "0 to 1.5 eV": 0.34}, "shares_at_the_fermi_level_percent": {"Pt 5d": 9, "Hg 5d": 1, "the rest": 90}, "states_at_the_fermi_level_per_eV_per_atom_of_its_element": {"Pt 5d": 0.09, "Hg 5d": 0.003}}, "ground_state": {"method": "r²SCAN", "program": "our DFT code", "energy_above_hull_meV_per_atom": 0, "magnetic_order": "none"}, "notes_on_the_results": {"notes": ["Within 1.5 eV of the Fermi level the density of states, per eV and atom and averaged over about 0.1 eV, is highest (0.64) at +1.20 eV. Within 1.5 eV of the Fermi level it is lowest (0.10) at +0.30 eV.", "The rest of the states lies in shells that aren't named, such as most elements' outer s, or in no orbital, as between the atoms. At the Fermi level it is so large that the named shells are a poor description. Most metals' empty p shells aren't projected on, so their neighbours' counts and shares take in part of that weight."]}, "run_times": {"this_property": ["Our DFT code, r²SCAN single point with density of states (5 atoms, 8×8×8 k-mesh, 15×15×15 k-mesh for the density of states): 17 s on 4 vCPUs (AMD EPYC)."]}}